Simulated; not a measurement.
{"formula": "SrSiO3", "space_group": "C2/c", "property": "point defect", "of": {"defect": "Tm on Sr's site", "site": ["Sr", "8f", 0.0869, 0.2404, 0.4991]}, "method": {"name": "r²SCAN supercell at one k-point, searched from several starting structures in PBEsol, corrected for its size, and set against HSE06's band edges, with the 4f electrons of Tm held in the core, as many as Tm³⁺ has", "program": "VASP 6.6.1, with our DFT code for the band edges and the permittivity, and pydefect 0.10.1 for the correction", "known_error": "This sort of defect wasn't checked systematically, but donors' levels deeper than 0.1 eV were 0.4 eV from measured ones on average, and anion vacancies' 0.6 eV; any level at which the 4f shell of Tm gains or loses an electron is missing, and so is any charge that needs one; formation energies were 0.5 eV off for Schottky and Frenkel pairs, nearly all in halides, and a like calculation of neutral oxygen vacancies was 0.8 eV off."}, "notes": ["Places off the site weren't searched at a charge of +1, and so small an ion may lie lower at one. Only the nearest neighbours are listed, so longer bonds may be left out. HSE06 often makes so wide a gap too narrow, by a few tenths of an eV or, in the widest, by over 2 eV, so levels may lie further from one edge or both than is given, and one just inside the true gap may be missed. The edges' error also passes into the formation energies of charged states, and of those with a shallow or localised carrier.", "The remaining notes are on the crystal's structure and ground state.", "The gap in r²SCAN is typically 20 to 30% too narrow, by our tests."], "caution": "Some of these results are doubtful; see the notes after them.", "values": {"host_band_gap_eV": 6.42, "stable_charges": [1, 0], "further_charges_may_be_stable": true, "transition_levels": [{"charges": "+1/0", "above_valence_band_eV": null, "below_conduction_band_eV": null}], "formation_energy_with_fermi_level_at_valence_band_top_eV": {"+1": -3.52, "0": null, "-1": 8.52}, "formation_energy_with_fermi_level_in_mid_gap_eV": -0.31, "growth_for_these_energies": {"favours_the_defect": "most", "chemical_potentials_from_elements_at_0_K_eV": {"Tm": -3.22, "Sr": -2.32}, "in_equilibrium_with": ["elemental Si", "solid Tm₂Si₂O₇ from the Materials Project", "solid Tm₂SiO₅ (structure by analogy)"]}, "unpaired_electrons_outside_4f_shells": {"+1": 0, "0": 1}}, "structure": {"cell": {"a": 12.346, "b": 7.152, "c": 10.892, "beta": 111.61}, "sites": [["Sr", "4c", 0.25, 0.25, 0], ["Sr", "8f", 0.0869, 0.2404, 0.4991], ["Si", "4e", 0, 0.8316, 0.25], ["Si", "8f", 0.1239, 0.4579, 0.2463], ["O", "4e", 0, 0.3686, 0.25], ["O", "8f", 0.0472, 0.0654, 0.8892], ["O", "8f", 0.1067, 0.3105, 0.7482], ["O", "8f", 0.127, 0.4079, 0.105], ["O", "8f", 0.2224, 0.4059, 0.3846]], "relaxed_in": "r²SCAN", "starting_structure": "a measured one from the Crystallography Open Database"}, "ground_state": {"method": "r²SCAN", "program": "our DFT code", "energy_above_hull_meV_per_atom": 0, "magnetic_order": "none"}, "notes_on_the_results": {"notes": ["Charges from +1 to −1 were calculated, in a supercell of 90 atoms whose images lie 10.9 Å apart. There, at one mean-value k-point, away from Γ, VASP relaxed ten defect structures with PBEsol, and then, with r²SCAN, the best at each charge that the defect held. A relaxation stops, often at its first step in the second functional, once it is predicted to gain under 4 meV more in the first or 8 meV in the second, and that gain is counted. One that runs out of steps may have up to 50 meV left. The size correction (after Kumagai and Oba) uses a static permittivity of 6.4 to 7.6 by axis. Of two sites it is on the one that is lowest at a charge of +1, by 0.10 eV in PBEsol. Its other charges were started only there, and on another site its levels may differ.", "Aligned by the mean electrostatic potential, HSE06's valence-band top lies 0.80 eV below r²SCAN's, and its conduction-band bottom 0.29 eV above r²SCAN's, whose gap is 5.32 eV with the supercell's settings. Unless it is said below, a deep level stays put while those edges move, so its depth changes by that edge's shift.", "It isn't known whether the defect can turn negative.", "At a charge of +1, it has 8 O at 2.22 to 2.68 Å, where Sr had 8 O at 2.45 to 2.74 Å. At a charge of 0 the defect has the localised electron. 29% of its orbital is on one Si, with 48% in all on two O nearby. The Si's 4 bonds to O, of 1.59 to 1.67 Å, lengthen by between 0.07 and 0.13 Å. The Si moves 0.30 Å relative to those neighbours.", "At a charge of −1 it or the atoms near it can rearrange, but the best such structure that was found misses being stable by 0.20 eV where it comes nearest: it has 7 O at 2.11 to 2.57 Å, where Sr had 8 O at 2.45 to 2.74 Å (of which 1 O is now 3.28 Å away), and one O atom has moved 0.8 Å towards the defect's site.", "The following capture's numbers are only for information, and aren't settled, since the energy of one of its two charges isn't. At a charge of 0 the defect can capture a hole from the valence-band top, which frees 5.42 eV. The atoms then move, by 3.4 amu^½ Å in mass-weighted distance, and give 2.66 eV to phonons, so the emission peaks at 2.77 eV. Of that relaxation, 0.39 eV is the correction for the cell's size, mostly for the ions' polarisation beyond it. The motion and its forces are only those within the cell. By the forces that set off that motion, the phonons' mean energy is 63 meV, and so the Huang–Rhys factor is 42. That makes the band 0.96 eV wide at half its height in the cold, and 1.05 eV at 300 K. The two states' parabolas cross 0.72 eV up, which is the classical barrier to capture without light. Any error in HSE06's gap passes into these energies.", "The 4f electrons of Tm are held in the core, so any band edge, level or trapping that they would bring is left out. At a charge of −1 the extra electrons spread widely from each of the search's usual starting structures that settled in PBEsol, whose conduction band lies too low. So four distorted starting structures were relaxed again at a k-point where that band lies 0.67 eV higher. The lowest structure that kept those electrons localised was relaxed in r²SCAN at the usual k-point, and kept them there too.", "At a charge of 0 the electron is loosely trapped. In our tests such ones came out up to 1.1 eV deeper than in HSE06, so that charge's energy and levels aren't settled.", "These numbers aren't settled, and are only for information. With the Fermi level at the valence-band top, the formation energy came out at 1.90 eV at a charge of 0. A localised carrier's energy is from an orbital of the distorted cell without it, and moves with its band edge from r²SCAN to HSE06. Counted from the valence-band top, the runs put the level (+1/0) at 5.42 eV.", "O₂ is taken as no richer than at 1000 K and 1 bar, and all else is at 0 K. With the Fermi level less than 3.52 eV above the valence-band top its energy is below zero, so it would form until it had pushed the Fermi level back."]}, "run_times": {"this_property": ["Our DFT code, r²SCAN single point (30 atoms, 24 k-points): 13 s on 4 vCPUs (AMD EPYC).", "Our DFT code, HSE06 single point with band energies (30 atoms, 15 k-points, bands at 1 k-point): 87 s on 16 vCPUs (AMD EPYC).", "Our DFT code, r²SCAN single point with band energies (30 atoms, 48 k-points, bands at 4 k-points): 8 s on 16 vCPUs (AMD EPYC).", "Our DFT code, r²SCAN DFPT Γ-point phonons, permittivity and Born charges with their ground state (30 atoms, 24 k-points, further k-points of its own for the field's response): 66 s on 16 vCPUs (AMD EPYC).", "pydefect, finite-size charge corrections, 18 runs: 2 to 3 s each on 4 vCPUs (Intel Xeon), summing to 37 s.", "Its runs, timed or not, include those on the perfect crystal, and any on an element, but not those behind its hull of competing phases."]}}